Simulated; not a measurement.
{"formula": "SrScS2F", "space_group": "P4/mmm", "property": "refractive index and optical absorption", "method": {"name": "r²SCAN by independent particles, moved to HSE06's gap, without excitons, local fields, phonons or spin–orbit coupling", "program": "dft", "known_error": "In our tests on 54 crystals with direct gaps over 1.2 eV, it missed the refractive index measured below the gap by 3% on average, while Abbe numbers were about a quarter too high, and absorption near the edge was often only half the measured."}, "notes": ["The onsets share the error of HSE06's gap. In our tests on 150 semiconductors to which it gave 1 to 4 eV, HSE06 missed the measured gap by 0.3 eV on average, and was up to about 1 eV too narrow in ionic ones.", "The remaining notes are on the crystal's structure and ground state.", "The gap in r²SCAN is typically 20 to 30% too narrow, by our tests."], "structure": {"cell": {"a": 5.049, "c": 4.056}, "sites": [["Sr", "1a", 0, 0, 0], ["Sc", "1d", 0.5, 0.5, 0.5], ["S", "2e", 0, 0.5, 0.5], ["F", "1c", 0.5, 0.5, 0]], "relaxed_in": "r²SCAN", "starting_structure": "a calculated one from the Alexandria database"}, "values": {"refractive_index_at_long_wavelengths": 2.24, "electronic_permittivity": 5.0, "refractive_index_at_589_nm": 2.38, "refractive_index_at_589_nm_by_polarisation": {"across c": 2.52, "along c": 2.05}, "birefringence_at_long_wavelengths": 0.354, "birefringence_at_589_nm": 0.475, "abbe_number": null, "onset_of_direct_absorption_at_1_per_μm_eV": 2.81, "onset_above_band_gap_eV": 0.6, "onset_of_direct_absorption_at_10_per_μm_eV": 3.27, "direct_absorption_at_589_nm_per_μm": 0, "efficiency_of_an_ideal_solar_cell_0.5_μm_thick_by_direct_absorption_percent": 5.3}, "ground_state": {"method": "r²SCAN", "program": "dft", "energy_above_hull_meV_per_atom": 60, "magnetic_order": "none"}, "notes_on_the_results": {"notes": ["Every transition is moved up by 0.67 eV, which makes the least direct gap 2.74 eV, as in HSE06. The band gap in HSE06 is 2.21 eV, and without phonons nothing is absorbed between the two.", "The transition across r²SCAN's least direct gap, at Γ, is forbidden or nearly so: its Kane energy 2|p|²/m is under 0.01 eV. The first transition at that point whose mean Kane energy is 1 eV or more lies 0.06 eV higher.", "Some polarisation reaches 1 per μm at 2.80 eV, and at 4.20 eV all of them do, a spread of 1.40 eV. By axis, it is first reached at 2.80 eV across c and 4.20 eV along c.", "Up to 10 eV, the mean ε₂, smoothed by 0.1 eV, has peaks of 5.5 at 4.7 eV and 6.7 at 7.2 eV.", "The mean index rises by 0.1439 from 656 to 486 nm, for an Abbe number of 9.6, which doesn't count, since the crystal absorbs at or near those wavelengths.", "Sunlight (AM1.5G) offers 10.4 mA/cm² above the band gap of 2.21 eV, of which a film 500 nm thick on a mirror, with no reflection at its front, absorbs 3.1 by direct transitions. With only the radiative loss of a perfect absorber with that gap, a film's efficiency would be 5.3%. With so indirect a gap a real film also absorbs with a phonon's help, as silicon does, and could be far more efficient."]}, "run_times": {"this_property": ["HSE06 single point with band energies (5 atoms, 108 k-points, bands at 2 k-points): 8 s on 16 vCPUs (AMD EPYC).", "r²SCAN single point with independent-particle optics (5 atoms, 160 k-points, 80-point k-mesh for the optics, 51 bands, k·p interpolation between the k-points): 23 s on 4 vCPUs (AMD EPYC).", "r²SCAN single point with independent-particle optics (5 atoms, 160 k-points, 1 k-point for the optics, 19 empty bands): 6 s on 4 vCPUs (AMD EPYC).", "Together these used 4.1 vCPU-minutes."]}}